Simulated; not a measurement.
{"title": "First ligand exchange, on 4H-SiC(0001), with one OH on each top Si atom: Ti(NMe₂)₄ binds at O–H and loses NMe₂ as HNMe₂", "sort": "first ligand exchange", "process": "Steps of this sort occur in a precursor's half-cycle of atomic layer deposition. These molecules and this surface are one of many combinations that were calculated for comparison, and need not be a working process.", "equation": "O–H* + Ti(NMe₂)₄ → O–Ti(NMe₂)₃* + HNMe₂", "notation": "A star marks what is bound to the surface. NMe₂ is dimethylamido.", "surface": "4H-SiC(0001), with one OH on each top Si atom", "molecules": ["Ti(NMe₂)₄, tetrakis(dimethylamido)titanium (TDMAT)", "HNMe₂, dimethylamine"], "series": [{"series": "on several surfaces: Ti(NMe₂)₄ binds at X–H and loses NMe₂ as HNMe₂", "what_changes": "the surface", "here": "4H-SiC(0001), with one OH on each top Si atom"}, {"series": "on 4H-SiC(0001), with one OH on each top Si atom: M(NMe₂)₄ binds at O–H and loses NMe₂ as HNMe₂", "what_changes": "the central atom M", "here": "Ti"}, {"series": "on 4H-SiC(0001), with one OH on each top Si atom: TiL₄ binds at O–H and loses L as HL", "what_changes": "the ligand L", "here": "NMe₂"}], "method": {"slab": "The slab was cut from the bulk crystal, with 4 bilayers and an H-capped back. The lowest bilayer and its H are held. The best arrangements from annealing with the learned potential PET-MAD-S were at most 0.01 eV lower in DFT. The cell has r²SCAN+rVV10's own lattice constants. The full, ordered layer is an idealised ending. It ends on a hexagonally stacked bilayer, which is one of this polytype's two sorts of terrace. For this record DFT relaxed all but the 36 held atoms of the slab's 132 (Si₄₈C₄₈H₂₄O₁₂), in a periodic cell of 10.65 by 10.65 Å at 120° (0.98 nm²) that is 30 Å high.", "dft": "Plane-wave PAW DFT in our DFT code, with a cutoff of 540 eV (around which the plane waves fade out), the Γ point alone, Gaussian smearing of 0.01 eV and a dipole correction. Each gas is one molecule in a box, at the same cutoff. Structures were converged on r²SCAN+rVV10's own forces, to 0.03 eV/Å unless a doubt says otherwise, by our optimiser, in which a learned potential only chooses the next point. Each energy is then a single point with a search for lower electronic states, magnetic ones included. The values in HSE06-D3(BJ), rev-vdW-DF2, RPBE and ωB97M-V are such single points on r²SCAN+rVV10's structures, and not those methods' own minima or saddles. RPBE has no dispersion term, so can put a state that dispersion binds, as it does a large adsorbed molecule, far too high.", "search": "Paths were searched with the potential PET-MAD (PET-MAD-S 1.6, learned from r²SCAN without spin), with D3(BJ) added. From 12 choices of reacting atoms it relaxed 224 poses with the bonds half made, tried to climb from 32 of them to saddles, and drove the bonds from 20 other starts, and found 36 paths, repeats included. The choices were of these sorts: at an OH bonded to one Si, with that group's own hydrogen; at an OH bonded to one Si, with the proton of a neighbour, an OH bonded to one Si; at an OH bonded to one Si, with that group's own hydrogen, from a start that also touches an OH bonded to one Si. A second learned potential made 184 further searches for saddles and relaxed 200 poses of the adsorbed gas. 4 of the lowest paths were then tried in DFT. The record gives one that runs downhill from the gas if there is one, and otherwise the lowest, preferring those without side reactions. Each saddle has a negative curvature in DFT, and was followed down on both sides. A lower path, or another reaction altogether, may exist. Any barrier between the gas and the path's start wasn't searched for in DFT.", "zero_point_terms": "They are harmonic, from the vibrations of 16 atoms at and around the reacting bonds, with all the others held. Each is for r²SCAN+rVV10's own states, and needn't suit a method whose value is between others. None is given for a value whose free molecule isn't wholly among those atoms.", "warnings": "The optimiser's points go through the program's interface for dynamics, which can warn of a trajectory's energy whenever the search jumps to an unrelated structure. A real change of electronic state at a given structure shows against its single point, and is then listed as a doubt."}, "known_errors": ["This sort of step missed our check against measurements. Against 4 measured apparent activation energies, of silanes with silica's OH and of water with Al–CH₃, with zero-point terms added, r²SCAN+rVV10 was off by 0.27 eV on average (31% of their mean size), and too low in 2. On the same structures the error was 0.26 eV (30%) in HSE06-D3(BJ), 0.28 eV (33%) in rev-vdW-DF2, 0.48 eV (56%) in RPBE. Of 5 differences over 0.3 eV between those cases, r²SCAN+rVV10 had the right sign in 3, and was off by 0.45 eV (55%) on average. One reference was measured in supercritical CO₂, and one is our slope through two measured rates. No barrier of a metal precursor, or on a nitride, was checked. As a rough test of energies, one molecule's ligand exchanges in r²SCAN+rVV10 released this share of a whole cycle's measured heat, which includes the film's condensation: 72% for Al₂O₃.", "In 97 random steps of this kind, searched with one potential, a second search with twice the tries found a path more than 0.1 eV lower, or one with no barrier, in 16, where barriers averaged 0.9 eV. Three slower ones hadn't ended, and neither search can find a mechanism that wasn't among its routes.", "On our structures, mostly of non-metals, VASP's single points repeated 133 of r²SCAN+rVV10's barriers to 0.008 eV on average (1% of their mean size), and 159 reaction energies to 0.012 eV (1%). A finer k-mesh moved such values by under 0.01 eV on average (under 1%), and by 0.17 eV at most.", "Energies are electronic ones, extrapolated to no smearing, with no zero-point, thermal or entropy terms and no spin–orbit coupling. They hold for this slab and coverage, and the slab's size wasn't varied for this case."], "doubts": ["Some of these results are doubtful; see the notes after them."], "reacting_bonds": {"site_and_mechanism": "at an OH bonded to one Si, with that group's own hydrogen", "bonds_to_form": ["H114–N135", "Ti133–O113"], "bonds_to_break": ["O113–H114"], "bonds_free_to_break_or_stay": ["Ti133–N135"]}, "outcome": "One saddle was found on the path.", "values": [{"quantity": "barrier", "definition": "The energy of the saddle less that of the adsorbed complex. The path itself starts 0.09 eV above the latter, and no barrier between those two was calculated.", "eV": {"r²SCAN+rVV10": 0.19, "HSE06-D3(BJ)": 0.23, "rev-vdW-DF2": 0.17, "RPBE": 0.56, "ωB97M-V": 0.33}, "agreement": "The slab's 4 methods with dispersion span 0.16 eV, or 84% of r²SCAN+rVV10's value.", "zero_point_term_to_add_eV": {"r²SCAN+rVV10": -0.09}}, {"quantity": "saddle's energy from the gas", "definition": "The energy of the saddle less that of the reactants apart. It's negative where the saddle lies below the gas's level.", "eV": {"r²SCAN+rVV10": -0.55, "HSE06-D3(BJ)": -0.51, "rev-vdW-DF2": -0.43, "RPBE": 1.23, "ωB97M-V": -0.49}, "agreement": "The slab's 4 methods with dispersion agree on the sign, and span 0.12 eV, or 22% of r²SCAN+rVV10's value. RPBE, without dispersion, has the opposite sign to r²SCAN+rVV10."}, {"quantity": "reverse barrier", "definition": "The energy of the saddle less that of the path's end.", "eV": {"r²SCAN+rVV10": 0.26, "HSE06-D3(BJ)": 0.17, "rev-vdW-DF2": 0.14, "RPBE": -0.59, "ωB97M-V": 0.35}, "agreement": "The slab's 4 methods with dispersion span 0.21 eV, or 81% of r²SCAN+rVV10's value. RPBE, without dispersion, has the opposite sign to r²SCAN+rVV10.", "zero_point_term_to_add_eV": {"r²SCAN+rVV10": -0.18}}, {"quantity": "largest rise", "definition": "Each method's own largest rise from one state to a later one, between the reactants and the products, among the states that it calculated. In r²SCAN+rVV10 it's from the adsorbed complex to the saddle.", "eV": {"r²SCAN+rVV10": 0.19, "HSE06-D3(BJ)": 0.23, "rev-vdW-DF2": 0.17, "RPBE": 1.83, "ωB97M-V": 0.33}, "agreement": "The slab's 4 methods with dispersion span 0.16 eV, or 84% of r²SCAN+rVV10's value.", "zero_point_term_to_add_eV": {"r²SCAN+rVV10": -0.09}}, {"quantity": "adsorption energy", "definition": "The energy of the adsorbed complex less that of the reactants apart. It's negative where the gas binds, before it reacts. Only places near the reacting sites were searched.", "eV": {"r²SCAN+rVV10": -0.74, "HSE06-D3(BJ)": -0.74, "rev-vdW-DF2": -0.6, "RPBE": 0.68, "ωB97M-V": -0.82}, "agreement": "The slab's 4 methods with dispersion agree on the sign, and span 0.22 eV, or 30% of r²SCAN+rVV10's value. RPBE, without dispersion, has the opposite sign to r²SCAN+rVV10."}, {"quantity": "reaction energy", "definition": "The energy of the products apart less that of the reactants apart. It's negative where the step releases energy. The surface after was relaxed from this path's end, and may not be in its lowest form.", "eV": {"r²SCAN+rVV10": -1.03, "HSE06-D3(BJ)": -1.09, "rev-vdW-DF2": -0.83, "RPBE": 0.44, "ωB97M-V": -1.13}, "agreement": "The slab's 4 methods with dispersion agree on the sign, and span 0.30 eV, or 29% of r²SCAN+rVV10's value. RPBE, without dispersion, has the opposite sign to r²SCAN+rVV10."}, {"quantity": "reaction energy before anything leaves", "definition": "The energy of the path's end less that of the reactants apart.", "eV": {"r²SCAN+rVV10": -0.81, "HSE06-D3(BJ)": -0.68, "rev-vdW-DF2": -0.57, "RPBE": 1.83, "ωB97M-V": -0.84}, "agreement": "The slab's 4 methods with dispersion agree on the sign, and span 0.27 eV, or 33% of r²SCAN+rVV10's value. RPBE, without dispersion, has the opposite sign to r²SCAN+rVV10."}, {"quantity": "desorption energy of what leaves", "definition": "The energy of the products apart less that of the path's end. It includes the surface's relaxation afterwards, and no barrier to it was searched for.", "eV": {"r²SCAN+rVV10": -0.22, "HSE06-D3(BJ)": -0.42, "rev-vdW-DF2": -0.26, "RPBE": -1.39, "ωB97M-V": -0.29}, "agreement": "The slab's 4 methods with dispersion agree on the sign, and span 0.20 eV, or 91% of r²SCAN+rVV10's value. RPBE, without dispersion, has the same sign as r²SCAN+rVV10.", "zero_point_term_to_add_eV": {"r²SCAN+rVV10": -0.1}}], "rate_constants": {"about": "log₁₀ of rates in s⁻¹ over one saddle at one site, by harmonic transition-state theory. Each takes its method's energies, and r²SCAN+rVV10's quantum vibrations of the atoms that the zero-point terms cover, with those under 50 cm⁻¹ raised to that. The spread is that of the methods with dispersion. It isn't the whole error, since tunnelling, other paths, anharmonic motion and the other atoms' entropy are left out. None is given where a barrier is too low for the theory, or from a molecule that the method binds by under 3kT. They haven't been checked against measurements, and aren't rates of growth or etching.", "tables": [{"of": "From the adsorbed complex over the saddle. The molecule can desorb instead, so this doesn't rank gases by how readily they react.", "rates": [{"celsius": 100, "log10_per_second": {"r²SCAN+rVV10": 11.0, "HSE06-D3(BJ)": 10.3, "rev-vdW-DF2": 11.2, "RPBE": null, "ωB97M-V": 9.1}, "spread_in_decades": 2.1}, {"celsius": 200, "log10_per_second": {"r²SCAN+rVV10": 11.3, "HSE06-D3(BJ)": 10.8, "rev-vdW-DF2": 11.4, "RPBE": null, "ωB97M-V": 9.8}, "spread_in_decades": 1.6}, {"celsius": 300, "log10_per_second": {"r²SCAN+rVV10": 11.4, "HSE06-D3(BJ)": 11.0, "rev-vdW-DF2": 11.6, "RPBE": null, "ωB97M-V": 10.2}, "spread_in_decades": 1.4}, {"celsius": 400, "log10_per_second": {"r²SCAN+rVV10": 11.6, "HSE06-D3(BJ)": 11.2, "rev-vdW-DF2": 11.7, "RPBE": null, "ωB97M-V": 10.5}, "spread_in_decades": 1.2}]}]}, "states": {"about": "All of these are r²SCAN+rVV10's, unless a key names another method. An atom's number is its place in the cell, and a bonded neighbour is any atom within about 1.3 times the sum of the covalent radii, which at a saddle can be a mere contact. Energies count from the surface before the step, with any arriving gas far away. An imaginary wavenumber is from DFT's curvature along a direction that the optimiser's model gave, so its size is a lower limit. Stiff vibrations are the harmonic ones above 1300 cm⁻¹, of the atoms around the reacting bonds alone. A slab's gap and edges are those of the whole thin slab at its k-points, surface states and underside included, so they aren't the material's own. Where a molecule has no bound empty level, its LUMO is a state of its box. The dipole is the whole cell's, and is positive where its positive end is on top.", "in_order": [{"state": "the surface before the step", "is": "a minimum", "lengths_Å": {"O113–H114": 0.97}, "stiff_vibrations_per_cm": [3681], "bonded_neighbours_Å": {"O113": "H114 0.97, Si87 1.65", "H114": "O113 0.97"}, "bader_charges_e": {"O113": -1.46, "H114": 0.63}, "gap_eV": {"r²SCAN+rVV10": 2.78, "HSE06-D3(BJ)": 3.37}, "band_edges_from_the_vacuum_eV": {"r²SCAN+rVV10": {"highest_filled": -5.78, "lowest_empty": -3.0}, "HSE06-D3(BJ)": {"highest_filled": -6.28, "lowest_empty": -2.91}}, "dipole_e_Å": -0.86}, {"state": "the arriving gas", "is": "a molecule of TiC₈H₂₄N₄", "lengths_Å": {"Ti133–N135": 1.91}, "bonded_neighbours_Å": {"Ti133": "N144 1.91, N153 1.91, N162 1.91, N135 1.91", "N135": "C136 1.44, C134 1.45, Ti133 1.91"}, "bader_charges_e": {"Ti133": 2.07, "N135": -1.22}, "homo_lumo_gap_eV": {"r²SCAN+rVV10": 3.46, "HSE06-D3(BJ)": 4.55}}, {"state": "the adsorbed complex", "is": "a minimum off the path, the lowest that was found with the gas whole, which may lie at another site", "energy_eV": -0.74, "lengths_Å": {"Ti133–N135": 1.93, "H165–O119": 2.41, "H150–O117": 2.45}, "bonded_neighbours_Å": {"O117": "H118 0.97, Si89 1.65", "O119": "H120 0.97, Si90 1.65", "Ti133": "N162 1.90, N153 1.91, N135 1.93, N144 1.94", "N135": "C136 1.45, C134 1.45, Ti133 1.93", "H150": "C145 1.10", "H165": "C161 1.10"}, "bader_charges_e": {"O117": -1.46, "O119": -1.46, "Ti133": 2.07, "N135": -1.22, "H150": 0.01, "H165": 0.01, "sum over the atoms from the gas": 0.03}, "gap_eV": {"r²SCAN+rVV10": 1.95, "HSE06-D3(BJ)": 2.64}, "dipole_e_Å": -0.75}, {"state": "the path's start", "is": "a minimum", "energy_eV": -0.65, "lengths_Å": {"H114–N135": 2.09, "Ti133–O113": 3.51, "O113–H114": 0.98, "Ti133–N135": 1.96}}, {"state": "the saddle", "is": "a saddle", "energy_eV": -0.55, "lengths_Å": {"H114–N135": 1.31, "Ti133–O113": 3.47, "O113–H114": 1.19, "Ti133–N135": 2.04}, "angles_deg": {"O113–H114–N135": 168, "Ti133–N135–H114": 105, "H114–O113–Ti133": 42, "N135–Ti133–O113": 45}, "imaginary_wavenumber_per_cm": 683, "bonded_neighbours_Å": {"O113": "H114 1.19, Si87 1.61", "H114": "O113 1.19, N135 1.31", "Ti133": "N153 1.89, N162 1.90, N144 1.92, N135 2.04", "N135": "H114 1.31, C136 1.46, C134 1.47, Ti133 2.04"}, "bader_charges_e": {"O113": -1.53, "H114": 0.59, "Ti133": 2.05, "N135": -1.2}, "gap_eV": {"r²SCAN+rVV10": 2.77, "HSE06-D3(BJ)": 3.36}, "dipole_e_Å": -0.19}, {"state": "the path's end", "is": "a minimum", "energy_eV": -0.81, "lengths_Å": {"H114–N135": 1.02, "Ti133–O113": 2.23, "O113–H114": 2.25, "Ti133–N135": 2.18}, "bonded_neighbours_Å": {"O113": "Si87 1.62, Ti133 2.23", "H114": "N135 1.02", "Ti133": "N153 1.92, N162 1.94, N144 1.99, N135 2.18, O113 2.23", "N135": "H114 1.02, C136 1.47, C134 1.47, Ti133 2.18"}, "bader_charges_e": {"O113": -1.57, "H114": 0.46, "Ti133": 2.11, "N135": -1.13}, "gap_eV": {"r²SCAN+rVV10": 2.26, "HSE06-D3(BJ)": 2.93}, "dipole_e_Å": -0.38}, {"state": "the surface after the step", "is": "a minimum", "lengths_Å": {"Ti133–O113": 1.87}, "bonded_neighbours_Å": {"O113": "Si87 1.62, Ti133 1.87", "Ti133": "O113 1.87, N144 1.90, N162 1.92, N153 1.94"}, "bader_charges_e": {"O113": -1.49, "Ti133": 2.14}, "gap_eV": {"r²SCAN+rVV10": 2.56, "HSE06-D3(BJ)": 3.25}, "band_edges_from_the_vacuum_eV": {"r²SCAN+rVV10": {"highest_filled": -4.79, "lowest_empty": -2.23}, "HSE06-D3(BJ)": {"highest_filled": -5.39, "lowest_empty": -2.14}}, "dipole_e_Å": -0.44}, {"state": "the leaving gas", "is": "a molecule of C₂H₇N", "lengths_Å": {"H114–N135": 1.01}, "bonded_neighbours_Å": {"H114": "N135 1.01", "N135": "H114 1.01, C134 1.45, C136 1.45"}, "bader_charges_e": {"H114": 0.34, "N135": -1.03}, "homo_lumo_gap_eV": {"r²SCAN+rVV10": 5.15, "HSE06-D3(BJ)": 5.61}}]}, "structures": {"about": "Positions in Å of the reacting groups and the atoms that hold them, with the vacuum along +z. The slab is periodic in its plane, so two bonded atoms may be printed a cell apart. The minima and saddles are r²SCAN+rVV10's.", "the path's start": "Si87 -5.31 9.21 15.29; O113 -5.08 9.18 16.92; H114 -5.75 9.01 17.61; Ti133 -4.44 9.42 20.37; C134 -6.57 7.60 20.05; N135 -6.20 8.96 19.65; C136 -7.36 9.82 19.73; H137 -7.13 7.60 21.00; H138 -7.20 7.14 19.28; H139 -5.70 6.97 20.17; H140 -8.19 9.42 19.13; H141 -7.14 10.82 19.35; H142 -7.73 9.91 20.77; C143 -4.62 8.07 22.97; N144 -4.63 9.34 22.29; C145 -4.70 10.44 23.22; H146 -5.54 7.92 23.56; H147 -4.55 7.24 22.27; H148 -3.78 7.99 23.67; H149 -4.68 11.40 22.71; H150 -3.85 10.42 23.93; H151 -5.61 10.40 23.83; C152 -3.17 6.71 19.62; N153 -3.10 8.10 20.01; C154 -1.85 8.37 20.70; H155 -4.02 6.53 18.96; H156 -3.25 6.05 20.50; H157 -2.27 6.41 19.07; H158 -1.86 9.37 21.16; H159 -1.68 7.65 21.51; H160 -0.99 8.33 20.02; C161 -4.81 12.28 20.23; N162 -3.86 11.20 20.00; C163 -2.52 11.72 19.83; H164 -5.78 11.89 20.54; H165 -4.46 12.95 21.03; H166 -4.95 12.88 19.32; H167 -1.83 10.92 19.54; H168 -2.49 12.48 19.03; H169 -2.15 12.19 20.75", "the saddle": "Si87 -5.29 9.21 15.35; O113 -5.05 9.19 16.95; H114 -5.56 9.08 18.02; Ti133 -4.15 9.46 20.28; C134 -6.17 7.59 19.63; N135 -5.86 8.99 19.29; C136 -7.04 9.81 19.59; H137 -6.52 7.50 20.66; H138 -6.93 7.20 18.94; H139 -5.28 6.96 19.51; H140 -7.92 9.41 19.06; H141 -6.90 10.83 19.23; H142 -7.24 9.82 20.67; C143 -4.54 8.14 22.89; N144 -4.71 9.35 22.11; C145 -5.23 10.42 22.93; H146 -5.50 7.81 23.33; H147 -4.16 7.32 22.27; H148 -3.84 8.29 23.72; H149 -5.37 11.33 22.34; H150 -4.55 10.66 23.76; H151 -6.20 10.15 23.37; C152 -2.61 6.83 19.68; N153 -2.75 8.20 20.14; C154 -1.63 8.60 20.98; H155 -3.39 6.57 18.98; H156 -2.63 6.13 20.53; H157 -1.66 6.70 19.16; H158 -1.81 9.58 21.44; H159 -1.47 7.88 21.79; H160 -0.70 8.67 20.40; C161 -4.49 12.35 20.06; N162 -3.57 11.24 19.92; C163 -2.20 11.72 19.76; H164 -5.51 12.00 20.23; H165 -4.21 13.00 20.90; H166 -4.51 12.96 19.15; H167 -1.53 10.91 19.52; H168 -2.16 12.46 18.95; H169 -1.85 12.22 20.68", "the path's end": "Si87 -5.28 9.22 15.48; O113 -5.11 9.24 17.09; H114 -7.11 9.07 18.11; Ti133 -4.82 9.53 19.28; C134 -7.05 7.64 19.53; N135 -6.94 9.04 19.12; C136 -7.95 9.86 19.79; H137 -6.79 7.55 20.58; H138 -8.07 7.27 19.38; H139 -6.39 7.03 18.92; H140 -8.95 9.57 19.47; H141 -7.81 10.92 19.55; H142 -7.86 9.72 20.87; C143 -4.95 8.39 22.12; N144 -5.13 9.52 21.24; C145 -5.65 10.62 22.03; H146 -5.89 8.12 22.64; H147 -4.60 7.51 21.59; H148 -4.22 8.62 22.92; H149 -6.03 11.43 21.41; H150 -4.87 11.04 22.69; H151 -6.47 10.30 22.68; C152 -3.58 6.76 19.30; N153 -3.47 8.19 19.50; C154 -2.33 8.47 20.36; H155 -4.35 6.52 18.57; H156 -3.81 6.25 20.25; H157 -2.63 6.35 18.94; H158 -2.42 9.44 20.85; H159 -2.25 7.71 21.15; H160 -1.39 8.45 19.78; C161 -4.93 12.48 19.51; N162 -4.08 11.33 19.29; C163 -2.73 11.66 19.71; H164 -5.99 12.25 19.34; H165 -4.83 12.84 20.55; H166 -4.67 13.30 18.84; H167 -2.02 10.89 19.40; H168 -2.41 12.60 19.24; H169 -2.66 11.79 20.80"}, "notes_on_the_results": {"doubts": ["The products apart lie below the path's end, so the surface or the molecule has rearranged, and the desorption energy is no plain binding energy."]}, "run_times": ["search for the step's paths with the learned potential PET-MAD and D3(BJ) (169 atoms): 12,543 s on 16 vCPUs (AMD EPYC).", "first guesses at the step's saddles with the learned potential PET-MAD and D3(BJ) (169 atoms): 930 s on 16 vCPUs (Intel Xeon).", "searches for saddles and their ends with a learned potential, and not DFT, 3 runs (169 atoms): 29 to 443 s each on one shared H100.", "turning groups about their bonds, with no energies: 3 s on 4 vCPUs (AMD EPYC).", "relaxations with a learned potential, and not DFT, 2 runs (159 to 169 atoms): 41 to 44 s each on one shared H100.", "checks of the proposed structures with the learned potential PET-MAD and D3(BJ), 2 runs (169 atoms): 135 to 353 s each on 8 vCPUs (AMD EPYC).", "r²SCAN+rVV10 relaxation in our DFT code, with the learned potential PET-MAD choosing the steps, 10 runs (132 to 169 atoms): 43 to 285 s each on 16 vCPUs (AMD EPYC, Intel Xeon).", "r²SCAN+rVV10 single point in our DFT code, with a search for lower electronic states, 13 runs (132 to 169 atoms): 54 to 312 s each on 16 vCPUs (AMD EPYC, Intel Xeon).", "r²SCAN+rVV10 relaxation of a molecule in our DFT code, with the learned potential PET-MAD choosing the steps (37 atoms): 52 s on 16 vCPUs (AMD EPYC).", "r²SCAN+rVV10 single point of a molecule in our DFT code, with a search for lower electronic states (37 atoms): 44 s on 16 vCPUs (AMD EPYC).", "r²SCAN+rVV10 search for saddles and their ends in our DFT code, with the learned potential PET-MAD choosing the steps (169 atoms): 6,267 s on 16 vCPUs (Intel Xeon).", "search for the lowest product with the learned potential PET-MAD and D3(BJ) (169 atoms): 1,498 s on 16 vCPUs (AMD EPYC).", "r²SCAN+rVV10 relaxation of a molecule in our DFT code, with the learned potential PET-MAD choosing the steps, 2 runs (10 atoms): 18 to 21 s each on 8 vCPUs (AMD EPYC).", "r²SCAN+rVV10 single point of a molecule in our DFT code, with a search for lower electronic states, 2 runs (10 atoms): 18 to 19 s each on 8 vCPUs (AMD EPYC).", "rev-vdW-DF2 single point of a molecule in our DFT code, with a search for lower electronic states (37 atoms): 24 s on 16 vCPUs (AMD EPYC).", "RPBE single point of a molecule in our DFT code, with a search for lower electronic states (37 atoms): 13 s on 16 vCPUs (AMD EPYC).", "HSE06-D3(BJ) single point of a molecule in our DFT code, with a search for lower electronic states (37 atoms): 13 s on one H200.", "ωB97M-V single point of a molecule in our DFT code, with a search for lower electronic states (37 atoms): 21 s on one H200.", "rev-vdW-DF2 single point of a molecule in our DFT code, with a search for lower electronic states (10 atoms): 15 s on 8 vCPUs (AMD EPYC).", "RPBE single point of a molecule in our DFT code, with a search for lower electronic states (10 atoms): 8 s on 8 vCPUs (AMD EPYC).", "HSE06-D3(BJ) single point of a molecule in our DFT code, with a search for lower electronic states (10 atoms): 19 s on 8 vCPUs (AMD EPYC).", "ωB97M-V single point of a molecule in our DFT code, with a search for lower electronic states (10 atoms): 45 s on 8 vCPUs (AMD EPYC).", "rev-vdW-DF2 single point in our DFT code, with a search for lower electronic states (132 atoms): 56 s on 16 vCPUs (Intel Xeon).", "RPBE single point in our DFT code, with a search for lower electronic states (132 atoms): 29 s on 16 vCPUs (AMD EPYC).", "HSE06-D3(BJ) single point in our DFT code, with a search for lower electronic states (132 atoms): 14 s on one H200.", "ωB97M-V single point in our DFT code, with a search for lower electronic states (132 atoms): 25 s on one H200.", "rev-vdW-DF2 single points on 4 structures in our DFT code, with a search for lower electronic states (169 atoms): 135 s on 16 vCPUs (AMD EPYC).", "RPBE single points on 4 structures in our DFT code, with a search for lower electronic states (169 atoms): 238 s on 16 vCPUs (Intel Xeon).", "HSE06-D3(BJ) single points on 4 structures in our DFT code, with a search for lower electronic states (169 atoms): 62 s on one H100.", "ωB97M-V single points on 4 structures in our DFT code, with a search for lower electronic states (169 atoms): 127 s on one H100.", "r²SCAN+rVV10 force constants by finite differences in our DFT code, 6 runs (37 to 169 atoms): 212 to 893 s each on 16 vCPUs (AMD EPYC, Intel Xeon).", "r²SCAN+rVV10 force constants by finite differences in our DFT code (10 atoms): 179 s on 8 vCPUs (AMD EPYC)."]}